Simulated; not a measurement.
{"material": "amorphous Ti₅₈Zr₂₆Ta₁₆ oxide", "family": "amorphous high-κ oxides", "design": {"base": "Ti", "second": "Ta", "second_percent": 16, "third": "Zr", "third_percent": 26, "fourth": null, "fourth_percent": 0, "nitrogen": 0}, "nominal_atomic_percent": {"O": 67.53, "Ta": 5.19, "Ti": 18.83, "Zr": 8.44}, "method": "One cell of this glass, which learned potentials quenched from the melt and DFT then relaxed. One cell's values scatter about the glass's. Springs kept the hot anions from pairing. So fast a quench leaves more disorder than a real glass has, and the composition may really crystallise or unmix. VASP then calculated the cells in r²SCAN+rVV10 at one k-point, without spin. A cell counts as relaxed if no force is over 0.15 eV/Å. A learned potential proposes how the ions follow a strain or a field, and directions in which it slides are pinned. That can leave one cell's modulus a fifth too high. The moduli are Voigt's averages, an upper bound. Neighbours are counted within 1.32 times the cation's usual distance to its three nearest anions, and their means are over the cations. The mean bond length averages each kind of bond's median. The formation energy is from the elements' crystals and molecules, whose runs had their own cutoff and k-meshes, with no correction. The electrons' responses are plain r²SCAN's. The spectrum is of independent electrons on a finer mesh, with the empty bands raised by HSE06's shift. Tauc's line is fitted where α is 30,000 to 200,000 per cm, and no gap is given where it ends well below the cells' lowest transitions. The index is at 633 nm, from ε∞ in a finite field, with that spectrum's dispersion.", "check_against_measurements": {"summary": "Against measurements on dense films and bulk glasses of oxides and oxynitrides, this method's mean error, and its root-mean-square error in a change, were: density 1% low and 5% (45 cases); Young's modulus 18% low and 21% (29 cases); index 1% high and 3% (34 cases); dielectric constant κ 3% low and 37% (76 cases); Tauc gap 13% low and 23% (31 cases, and 1 with no value). Over amorphous materials of all sorts, they were 1% high and 2% for 50 bond lengths, and 1% high and 13% for 53 coordination numbers. No formation energy or thermal conductivity was compared.", "properties": {"density": {"bar": "met", "least_change_taken_as_resolved": "12%"}, "Young's modulus": {"bar": "missed, with an error in a change of 21% (23% among films), against a bar of 11% and 64% for predicting no change", "least_change_taken_as_resolved": "26%"}, "refractive index": {"bar": "missed, with an error in a change of 4.1% among films, against a bar of 3.5% and 19% for predicting no change", "least_change_taken_as_resolved": "7%"}, "dielectric constant κ": {"bar": "missed, with an error in a change of 37% (45% among films), against a bar of 15% and 90% for predicting no change", "least_change_taken_as_resolved": "57%"}, "Tauc gap": {"bar": "missed, with an error in a change of 23%, against a bar of 9% and 39% for predicting no change", "least_change_taken_as_resolved": "26%"}, "mean bond length": {"bar": "missed, with an error in a change of 2.7% among films, against a bar of 2% and 22% for predicting no change", "least_change_taken_as_resolved": "4%"}, "mean coordination number": {"bar": "missed, with an error in a change of 13% (15% among films), against a bar of 10% and 69% for predicting no change", "least_change_taken_as_resolved": "17%"}}}, "atoms_in_the_cell": {"O": 67, "Ta": 6, "Ti": 18, "Zr": 8}, "density_g_per_cm3": 5.138, "youngs_modulus_gpa": 134.871, "mean_coordination": 5.969, "mean_bond_length_angstrom": 2.006, "formation_energy_ev_per_atom": -3.331, "bulk_modulus_gpa": 105.999, "shear_modulus_gpa": 52.359, "failures": [], "structure_from_the_learned_potential": {"cubic_cell_side_angstrom": 10.68, "positions_angstrom": {"O": [[1.553, 0.219, 10.057], [2.518, 0.915, 5.041], [7.09, 6.223, 9.616], [0.193, 4.128, 6.151], [8.799, 1.161, 0.565], [4.559, 7.849, 3.217], [0.565, 8.96, 6.858], [5.829, 3.398, 0.784], [3.508, 0.661, 1.314], [2.38, 9.791, 3.019], [5.929, 3.504, 5.89], [7.097, 8.026, 4.429], [9.991, 8.56, 4.501], [8.293, 4.32, 0.876], [6.037, 8.945, 1.471], [2.278, 0.029, 7.761], [7.957, 9.351, 10.142], [9.11, 2.601, 2.89], [3.513, 2.429, 9.707], [9.793, 1.803, 5.493], [9.922, 9.804, 1.788], [0.303, 0.13, 3.886], [4.035, 5.24, 7.208], [8.057, 7.489, 1.394], [4.252, 7.274, 5.66], [5.038, 10.423, 3.576], [0.889, 1.184, 1.551], [4.888, 1.801, 7.63], [0.047, 9.086, 10.269], [7.834, 10.451, 3.441], [9.995, 0.036, 8.616], [8.622, 7.933, 8.217], [1.825, 8.027, 8.966], [6.594, 1.133, 1.806], [9.563, 6.672, 6.152], [6.312, 8.279, 6.815], [2.475, 5.014, 4.781], [10.036, 4.78, 8.746], [8.547, 4.152, 5.066], [2.933, 2.901, 6.78], [7.064, 5.894, 6.364], [2.971, 5.6, 2.422], [6.057, 3.68, 8.674], [7.661, 5.833, 3.208], [1.89, 5.964, 10.274], [2.714, 3.142, 1.731], [9.928, 6.595, 10.574], [1.656, 6.402, 6.95], [7.005, 1.231, 5.336], [6.643, 3.279, 3.223], [4.643, 10.292, 6.231], [1.738, 7.654, 4.353], [4.353, 7.389, 8.511], [2.73, 8.353, 0.825], [1.142, 2.911, 3.712], [7.201, 0.54, 8.105], [2.118, 4.449, 8.477], [4.302, 5.048, 9.761], [0.393, 4.619, 1.139], [0.824, 2.67, 10.084], [0.388, 7.454, 1.997], [8.27, 3.049, 7.502], [8.501, 9.609, 6.4], [5.643, 5.898, 1.33], [10.528, 5.103, 3.472], [4.392, 2.241, 3.465], [5.062, 5.345, 3.916]], "Ta": [[6.775, 2.07, 7.071], [4.13, 3.556, 8.347], [6.736, 4.656, 4.665], [3.383, 0.909, 6.635], [1.128, 7.621, 0.187], [0.603, 9.048, 3.207]], "Ti": [[6.054, 1.286, 3.591], [6.034, 4.82, 10.265], [0.958, 9.713, 8.571], [3.324, 6.495, 4.038], [7.894, 2.689, 1.576], [2.302, 1.702, 0.141], [7.988, 7.806, 6.052], [1.925, 4.497, 6.45], [2.798, 6.374, 8.606], [6.446, 7.101, 2.361], [8.375, 7.45, 9.974], [1.426, 4.465, 2.653], [10.058, 3.175, 4.406], [5.267, 6.735, 7.139], [0.545, 7.525, 5.893], [0.678, 4.407, 9.879], [8.418, 9.901, 8.362], [10.502, 0.292, 0.406]], "Zr": [[9.09, 4.805, 7.035], [4.081, 9.475, 1.817], [5.318, 8.902, 4.979], [2.357, 1.307, 3.104], [7.782, 10.095, 1.447], [9.369, 5.791, 1.869], [4.609, 3.977, 2.272], [9.172, 0.043, 4.849]]}}, "structure_relaxed_by_dft": {"cubic_cell_side_angstrom": 10.661, "positions_angstrom": {"O": [[1.359, 0.268, 10.027], [2.669, 1.121, 5.167], [6.746, 6.519, 9.739], [0.198, 4.075, 6.21], [8.708, 1.164, 0.545], [4.574, 7.793, 3.294], [0.678, 8.871, 6.801], [5.974, 3.162, 0.734], [3.313, 0.577, 1.375], [2.699, 9.746, 3.485], [5.936, 2.915, 5.354], [6.957, 8.075, 4.459], [10.219, 8.449, 4.388], [8.075, 4.475, 0.739], [5.867, 8.91, 1.429], [2.607, 10.573, 7.759], [7.786, 9.404, 10.046], [9.097, 2.828, 2.75], [3.62, 2.168, 9.636], [9.93, 1.683, 5.218], [10.529, 9.542, 1.352], [0.497, 10.641, 3.661], [4.238, 4.999, 7.13], [7.946, 7.571, 1.498], [4.159, 7.304, 5.761], [5.158, 10.435, 3.563], [0.807, 1.403, 1.584], [5.118, 2.125, 7.661], [10.218, 9.087, 9.572], [8.474, 10.033, 3.033], [10.107, 0.258, 7.987], [8.416, 7.815, 8.143], [1.84, 8.357, 9.232], [6.687, 1.117, 2.058], [9.471, 6.577, 6.16], [6.197, 8.233, 6.862], [2.558, 4.963, 5.032], [9.946, 4.747, 8.775], [8.523, 4.064, 5.052], [2.803, 2.895, 7.181], [6.916, 5.745, 6.308], [2.914, 5.517, 2.496], [6.147, 4.159, 8.776], [7.633, 5.817, 3.319], [1.56, 6.256, 10.352], [2.652, 3.188, 1.49], [9.708, 6.74, 10.586], [1.591, 6.418, 7.059], [7.329, 0.869, 5.044], [6.599, 3.368, 3.036], [5.071, 0.112, 6.184], [1.814, 7.463, 4.336], [4.217, 7.171, 8.616], [2.206, 8.499, 1.329], [1.21, 2.972, 3.663], [7.324, 0.291, 7.984], [2.282, 4.691, 8.697], [4.337, 4.677, 10.377], [0.188, 4.557, 1.09], [0.922, 2.745, 9.968], [0.218, 7.226, 2.038], [8.017, 2.896, 7.31], [8.614, 9.386, 6.293], [5.683, 5.836, 1.506], [10.536, 5.093, 3.488], [4.257, 2.324, 3.282], [5.021, 5.265, 3.98]], "Ta": [[6.789, 1.628, 6.784], [4.257, 3.735, 8.661], [6.703, 4.546, 4.625], [3.526, 1.136, 6.766], [0.612, 7.949, 0.155], [0.97, 8.854, 3.074]], "Ti": [[5.899, 1.504, 3.725], [6.319, 4.839, 10.457], [0.965, 9.942, 8.367], [3.391, 6.335, 4.142], [7.778, 2.692, 1.487], [2.357, 1.781, 0.133], [7.863, 7.7, 6.146], [1.934, 4.49, 6.646], [2.481, 6.689, 8.718], [6.406, 7.147, 2.517], [8.131, 7.57, 9.956], [1.355, 4.464, 2.527], [10.051, 3.182, 4.308], [5.157, 6.618, 7.167], [0.467, 7.473, 5.788], [0.657, 4.488, 9.902], [8.683, 9.78, 8.26], [10.502, 0.516, 0.458]], "Zr": [[9.044, 4.646, 7.018], [3.973, 9.405, 1.927], [5.247, 8.983, 5.066], [2.313, 1.275, 3.175], [7.567, 10.054, 1.349], [9.287, 5.827, 1.939], [4.564, 4.014, 2.014], [9.33, 10.504, 4.694]]}}, "run_times": ["melt and quench on the learned potential PET-MAD-S 1.6 (with VASP's single points, to correct its pressure), 6 runs (98 to 102 atoms): 7,179 to 8,270 s each on 4 vCPUs (AMD EPYC).", "r²SCAN+rVV10 relaxation in VASP, 6 runs (98 to 102 atoms): 443 to 8,703 s each on 16 vCPUs (AMD EPYC, Intel Xeon).", "r²SCAN response to a field in VASP, 4 runs (98 to 102 atoms): 1,104 to 3,494 s each on 16 vCPUs (AMD EPYC, Intel Xeon).", "r²SCAN+rVV10 force constants in VASP, 4 runs (98 to 102 atoms): 760 to 1,284 s each on 16 vCPUs (AMD EPYC).", "r²SCAN+rVV10 elastic constants in VASP, 6 runs (98 to 102 atoms): 1,476 to 3,054 s each on 16 vCPUs (AMD EPYC).", "HSE06 levels in VASP, 4 runs (98 to 102 atoms): 233 to 340 s each on 16 vCPUs (AMD EPYC, Intel Xeon).", "r²SCAN optical spectrum in VASP, 4 runs (98 to 102 atoms): 502 to 968 s each on 16 vCPUs (AMD EPYC, Intel Xeon)."]}